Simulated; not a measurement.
{"formula": "Gd2HfO5", "space_group": "Pnma", "property": "dielectric response", "method": {"name": "r²SCAN finite displacements for the vibrations and the Born charges, by forces and Berry phases, and HSE06 perturbation theory for the electronic permittivity, at 0 K, in its magnetic order", "program": "dft", "known_error": "In our tests of this method on magnetic insulators in which HSE06 gave a value, most of them with a U, the electronic permittivity was typically 5% from the measured one (12 crystals, whose mean errors reached 10%), and the static one typically 7% (15, many measured at room temperature, whose mean errors reached 21%)."}, "notes": ["Perturbation theory here doesn't take r²SCAN with spin, so the electronic permittivity is HSE06's, on the same structure.", "The indices and the reflectance, at normal incidence, hold well below the gap and above the vibrations, and the polarisability is by Clausius and Mossotti's relation. A single permittivity is a mean over directions, and the single index and the reflectance follow from the mean electronic permittivity. The principal indices are listed lowest first, and the birefringence is their spread.", "Tensors have x along a and y in the plane of a and b, and a Born tensor is that of the atom at its site's listed position, with a row for each direction of the field. An element's sites are numbered in the structure's order.", "The listed frequencies are harmonic, at Γ and transverse, with each degenerate set given once. Stability away from Γ wasn't calculated.", "The values leave out spin–orbit coupling.", "The remaining notes are on the crystal's structure and ground state.", "The gap in r²SCAN is typically 20 to 30% too narrow, by our tests.", "r²SCAN can choose the wrong magnetic order, or give one to a crystal that really has none."], "caution": "The crystal's structure or ground state is in some doubt; see the notes after the results.", "values": {"static_permittivity": 14.2, "electronic_permittivity": 3.75, "ionic_permittivity": 10.4, "refractive_index": 1.94, "principal_refractive_indices": [1.926, 1.936, 1.946], "birefringence": 0.02, "reflectance_below_the_gap": 0.102, "electronic_polarisability_Å3_per_formula_unit": 13.4, "static_permittivity_tensor": [[12.9, 0, 0], [0, 15.9, 0], [0, 0, 13.8]], "electronic_permittivity_tensor": [[3.71, 0, 0], [0, 3.79, 0], [0, 0, 3.75]], "born_charges_e": [{"site": "Gd1", "mean": 3.99, "tensor": [[3.97, 0, -0.14], [0, 4.0, 0], [-0.42, 0, 4.0]]}, {"site": "Gd2", "mean": 3.87, "tensor": [[3.93, 0, 0.32], [0, 4.04, 0], [0.18, 0, 3.63]]}, {"site": "Hf", "mean": 4.32, "tensor": [[3.75, 0, 0.29], [0, 4.61, 0], [0.44, 0, 4.6]]}, {"site": "O1", "mean": -2.56, "tensor": [[-2.08, 0, -0.05], [0, -2.31, 0], [-0.19, 0, -3.29]]}, {"site": "O2", "mean": -2.47, "tensor": [[-2.12, 0, 0.14], [0, -2.37, 0], [0.26, 0, -2.91]]}, {"site": "O3", "mean": -2.36, "tensor": [[-1.65, 0, -0.02], [0, -3.47, 0], [0.09, 0, -1.98]]}, {"site": "O4", "mean": -2.27, "tensor": [[-3.27, 0, 0.69], [0, -2.07, 0], [0.66, 0, -1.48]]}, {"site": "O5", "mean": -2.51, "tensor": [[-2.53, 0, -0.16], [0, -2.44, 0], [-0.3, 0, -2.57]]}], "infrared_active_frequencies_cm-1": [78, 95, 98, 101, 105, 119, 124, 150, 163, 165, 179, 179, 192, 207, 229, 266, 272, 279, 306, 330, 331, 348, 350, 367, 373, 430, 446, 452, 492, 517, 550, 587, 646, 658, 683, 741, 747], "permittivity_that_each_adds": [0.1, 0.25, 0.06, 0.12, 0.2, 0.02, 0.05, 0.02, 0.01, 0.01, 0.05, 0.61, 0.63, 0.0, 2.54, 0.13, 1.01, 1.25, 0.02, 1.08, 0.03, 0.17, 0.37, 0.63, 0.18, 0.03, 0.11, 0.05, 0.0, 0.04, 0.26, 0.18, 0.16, 0.0, 0.0, 0.05, 0.01], "other_optical_frequencies_cm-1": [55, 66, 66, 71, 72, 75, 93, 97, 99, 103, 106, 110, 113, 124, 126, 143, 144, 160, 174, 176, 203, 225, 230, 234, 256, 257, 258, 265, 273, 278, 289, 344, 350, 353, 356, 369, 370, 374, 379, 391, 393, 397, 431, 447, 471, 472, 500, 550, 607, 614, 646, 648, 648, 678, 735, 737], "highest_polar_longitudinal_frequency_cm-1": 772}, "structure": {"cell": {"a": 10.725, "b": 3.777, "c": 11.619}, "sites": [["Gd", "4c", 0.1239, 0.25, 0.2257], ["Gd", "4c", 0.131, 0.25, 0.5606], ["Hf", "4c", 0.1657, 0.25, 0.8884], ["O", "4c", 0.2325, 0.25, 0.0522], ["O", "4c", 0.2472, 0.25, 0.7331], ["O", "4c", 0.2635, 0.25, 0.3905], ["O", "4c", 0.4902, 0.25, 0.6509], ["O", "4c", 0.4988, 0.25, 0.1049]], "relaxed_in": "r²SCAN", "starting_structure": "a calculated one from the Alexandria database"}, "ground_state": {"method": "r²SCAN", "program": "dft", "energy_above_hull_meV_per_atom": 49, "magnetic_order": "antiferromagnetic", "kind_of_order_is_decided_in_this_method": false}, "notes_on_the_results": {"notes": ["Of the 10.4 that the ions add to the mean permittivity, 2.54 comes from the vibration at 229 cm⁻¹ (kinetic energy 92% O), 1.25 from that at 279 cm⁻¹ (93% O) and 1.08 from that at 330 cm⁻¹ (94% O). The lowest vibration that adds 0.1 or more is at 78 cm⁻¹ (75% Gd and 16% Hf), and adds 0.10. The polar vibrations' mean frequency, weighted by what each adds and taken over inverse squares, is 214 cm⁻¹.", "The lowest optical vibration's kinetic energy is 52% Hf, 36% Gd and 13% O, and the highest one's 94% O.", "The structure's symmetry forbids piezoelectricity.", "For comparison, the crystal was relaxed again and calculated wholly in PBEsol. Its volume there is 1.9% smaller. Its gap on the k-mesh is then 3.40 eV. That gives a mean electronic permittivity of 4.44 and a static one of 15.3, with the lowest vibration at 54 cm⁻¹. That relaxation, and any run in PBEsol with phonons or Berry phases, count in this record's times, but not in its values.", "The remaining notes are on the crystal's structure and ground state.", "The magnetic order is undecided, since the lowest states are too close to rank with confidence."]}, "run_times": {"this_property": ["r²SCAN finite-difference Γ-point phonons with their ground state (32 atoms, 20 k-points, spin-polarised): 14 min on 16 vCPUs (AMD EPYC).", "r²SCAN single point with Berry-phase polarisation, 33 runs (32 atoms, 36 k-points, spin-polarised): 30 s to 1.9 min each on 16 vCPUs, summing to 27 min.", "HSE06 single point (32 atoms, 6 k-points, spin-polarised): 45 s on 16 vCPUs (AMD EPYC).", "HSE06 DFPT permittivity and Born charges with their ground state (32 atoms, 6 k-points, further k-points of its own for the field's response, spin-polarised): 6.5 min on 32 vCPUs (AMD EPYC).", "PBEsol single point (32 atoms, 20 k-points, spin-polarised): 66 s on 4 vCPUs (AMD EPYC).", "PBEsol single point (32 atoms, 90 k-points, spin-polarised): 52 s on 16 vCPUs (AMD EPYC).", "PBEsol relaxation (32 atoms, 20 k-points, spin-polarised, 6 steps): 41 s on 16 vCPUs (AMD EPYC).", "PBEsol single point with band energies, 2 runs (32 atoms, 90 k-points, spin-polarised): 1.8 min (bands at 12 k-points) and 2.0 min (bands at 63 k-points) on 16 vCPUs (AMD EPYC).", "PBEsol DFPT Γ-point phonons, permittivity and Born charges with their ground state (32 atoms, 20 k-points, further k-points of its own for the field's response, spin-polarised): 4.5 min on 16 vCPUs (AMD EPYC).", "Together these used 17 vCPU-hours."]}}